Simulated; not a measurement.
{"formula": "TiFe6Al", "space_group": "P4/mmm", "property": "electric field gradients and quadrupole couplings", "method": {"name": "r²SCAN", "program": "dft", "known_error": "In our tests on 74 crystals, none a known magnet or with a U, 83 quadrupole couplings lay typically 10% from the measured ones, but small ones can be far off, and in four salts with nearly degenerate d orbitals Fe's Mössbauer splittings were mostly 1.6 to 3 times too large."}, "notes": ["The gradients are for atoms at rest. Vzz is the tensor's principal value of largest size. A coupling is the size of eQVzz/h, for the isotope's tabulated quadrupole moment Q (Stone, IAEA, INDC(NDS)-0833, 2021). A site's number counts its element's sites in the structure's order.", "At Ti, Fe1, Fe2 and Fe3, a coarser mesh of k-points may change the gradient by up to a quarter, or by 0.04 × 10²¹ V/m² where it is small.", "The gradients are those of the magnetic state, whose order, uneven filling of the orbitals or slight distortion can give a site a gradient or an asymmetry that the structure's symmetry forbids. Where it makes a site's atoms differ, the largest is given. An NQR line leaves out the hyperfine field of that order, which would split it.", "The remaining notes are on the crystal's structure and ground state.", "r²SCAN puts the magnetic metals Cr, Fe and Co too low in energy beside many of their compounds, so one that has been made can seem unstable, most of all where that element is among its competing phases.", "r²SCAN can give a metal moments that are too large, or that the real one lacks, and can choose the wrong order."], "values": {"sites": {"Ti": {"Vzz_1e21_V_per_m2": -1.45, "asymmetry": 0.0, "isotope": "49Ti", "quadrupole_coupling_size_MHz": 8.68, "highest_NQR_line_MHz": 1.86}, "Fe1": {"Vzz_1e21_V_per_m2": -1.99, "asymmetry": 0.0}, "Fe2": {"Vzz_1e21_V_per_m2": -7.33, "asymmetry": 0.0}, "Fe3": {"Vzz_1e21_V_per_m2": -2.73, "asymmetry": 0.27}, "Al": {"Vzz_1e21_V_per_m2": -0.14, "asymmetry": 0.0, "Vzz_axis": "along c", "isotope": "27Al", "quadrupole_coupling_size_MHz": 0.509, "highest_NQR_line_MHz": 0.153}}}, "structure": {"cell": {"a": 3.543, "c": 7.876}, "sites": [["Ti", "1a", 0, 0, 0], ["Fe", "1c", 0.5, 0.5, 0], ["Fe", "1d", 0.5, 0.5, 0.5], ["Fe", "4i", 0, 0.5, 0.2586], ["Al", "1b", 0, 0, 0.5]], "relaxed_in": "r²SCAN", "starting_structure": "a guess, made by putting other elements into another crystal's structure, and relaxing or resizing it with learned potentials"}, "ground_state": {"method": "r²SCAN", "program": "dft", "energy_above_hull_meV_per_atom": 69, "magnetic_order": "ferrimagnetic"}, "notes_on_the_results": {"notes": ["By Löwdin's projections, Al's p orbital along the axis of Vzz holds 0.99 electrons, and the two across it 0.90 each on average. These counts move charge from anions to cations, so they compare only between sites with like neighbours, and to about 0.03 electron. In our tests an imbalance of under 0.2 electron followed the gradient poorly."]}, "run_times": {"this_property": ["r²SCAN single point with electric field gradients, 2 runs (8 atoms, spin-polarised): 34 s (1,960 k-points) and 62 s (4,046 k-points) on 16 vCPUs (AMD EPYC).", "r²SCAN single point (8 atoms, 968 k-points, spin-polarised): 43 s on 4 vCPUs (AMD EPYC).", "Together these used 28 vCPU-minutes."]}}